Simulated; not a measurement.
{"formula": "Bi3CrSe6", "space_group": "P2_1/m", "property": "relaxed structure and formation energy", "method": {"name": "r²SCAN+rVV10", "program": "dft"}, "notes": ["A learned potential took the relaxation's first steps, and DFT finished it. No distortion of lower symmetry was looked for, except any that an order of spins or orbitals brings, so the crystal may be unstable against one.", "The values with spin–orbit coupling rest on a further run, with no atom moved and the spins started along c. All the others leave it out. In our tests on four compounds of Pb, formation energies lay 0.12 eV per atom below measured enthalpies on average without the coupling, and 0.03 below with it.", "The hull is built from a list of measured and predicted phases of these elements, in the same method. Most of those were relaxed by a learned potential and then loosely by DFT, which in a few left the potential's cell as it was.", "In our tests the cohesive energies of 22 transition metals missed by 0.4 eV per atom on average, and a compound carries its elements' errors in proportion.", "Without spin–orbit coupling, which lowers free atoms of Tl, Pb, Bi and Po, the cohesive energy is too high.", "A label such as Bi1 counts that element's sites, in the structure's order.", "Our list of phases has no other structure of this formula, so none was compared.", "Its gap is called direct or indirect in the zone of the magnetic cell, which is twice as large as the crystal's primitive cell and folds its bands.", "Its band edges weren't searched for again with spin–orbit coupling, so its gap with that may be too wide. Its two gaps alone don't show whether spin–orbit coupling has inverted the bands.", "Without spin–orbit coupling, the gap in r²SCAN+rVV10 of a compound of Pb, Bi or Po can be far wider than the real one, as it is in PbTe and Bi₂Te₃.", "With spin–orbit coupling a gap in r²SCAN+rVV10 is usually too narrow, unless the bands are inverted, so it needn't be nearer the real one than the gap without.", "r²SCAN+rVV10 can choose the wrong magnetic order, or give one to a crystal that really has none."], "caution": "Some of these results are doubtful; see the notes after them.", "values": {"formation_energy_eV_per_atom": -0.488, "energy_above_hull_meV_per_atom": 51, "cohesive_energy_eV_per_atom": 3.25, "band_gap_eV": 0.53, "gap_is_direct": false, "least_direct_gap_eV": 0.83, "density_g_per_cm3": 7.0, "volume_Å3_per_atom": 27.34, "magnetic_order": "antiferromagnetic", "kind_of_order_is_decided_in_this_method": false, "net_moment_μB_per_formula_unit": 0.0, "formation_energy_with_spin_orbit_eV_per_atom": -0.415, "band_gap_with_spin_orbit_eV": 0.22, "dimensions_of_bonding": 3, "is_polar": false, "nearest_neighbours_Å": {"Cr–Se": 2.49, "Bi–Se": 2.73}, "neighbours": {"Bi1": "6 Se (3 at 2.73, 2 at 3.17 and 1 at 3.55 Å)", "Bi2": "7 Se (5 at 2.80 to 3.05 and 2 at 3.48 Å)", "Bi3": "6 Se at 2.74 to 3.18 Å", "Cr": "6 Se at 2.49 to 2.62 Å [CrSe₆ octahedron, angles 80 to 100°]", "Se1": "3 Cr (1 at 2.49 and 2 at 2.60 Å) and 2 Bi at 3.14 Å", "Se2": "4 Bi (1 at 2.80, 2 at 2.86 and 1 at 3.55 Å)", "Se3": "3 Bi (2 at 2.74 and 1 at 3.18 Å, the nearest two 93° apart)", "Se4": "2 Cr at 2.62 Å and 3 Bi (1 at 2.85 and 2 at 3.48 Å)", "Se5": "5 Bi (1 at 2.73, 2 at 3.05 and 2 at 3.17 Å)", "Se6": "1 Cr at 2.53 Å and 2 Bi at 2.73 Å"}, "shortest_distances_of_other_pairs_Å": {"Cr–Cr": 3.76, "Bi–Bi": 3.98}, "lowest_mixture_of_other_formulas": [{"formula": "Bi2Se3", "space_group": "R-3m", "share_of_atoms": 0.5, "formation_energy_eV_per_atom": -0.439, "structure_is_from": "the Materials Project"}, {"formula": "BiCrSe3", "space_group": "Pnma", "share_of_atoms": 0.5, "formation_energy_eV_per_atom": -0.639, "structure_is_by_analogy": true}], "energy_above_that_mixture_meV_per_atom": 51}, "structure": {"cell": {"a": 10.077, "b": 3.984, "c": 14.087, "beta": 104.81}, "sites": [["Bi", "2e", 0.1132, 0.25, 0.1313], ["Bi", "2e", 0.3436, 0.25, 0.8986], ["Bi", "2e", 0.6464, 0.25, 0.4494], ["Cr", "2e", 0.0427, 0.25, 0.6171], ["Se", "2e", 0.114, 0.25, 0.4603], ["Se", "2e", 0.453, 0.25, 0.1024], ["Se", "2e", 0.5293, 0.25, 0.6384], ["Se", "2e", 0.7985, 0.25, 0.3046], ["Se", "2e", 0.8422, 0.25, 0.0332], ["Se", "2e", 0.8951, 0.25, 0.7379]], "relaxed_in": "r²SCAN+rVV10", "before_relaxation": {"source": "a calculated one from the Alexandria database", "space_group": "P2_1/m", "cell": {"a": 10.258, "b": 4.026, "c": 14.345, "beta": 104.93}, "sites": [["Bi", "2e", 0.1049, 0.25, 0.1318], ["Bi", "2e", 0.3437, 0.25, 0.9015], ["Bi", "2e", 0.6491, 0.25, 0.4528], ["Cr", "2e", 0.044, 0.25, 0.6167], ["Se", "2e", 0.1099, 0.25, 0.4602], ["Se", "2e", 0.4561, 0.25, 0.1024], ["Se", "2e", 0.5265, 0.25, 0.6335], ["Se", "2e", 0.8002, 0.25, 0.3078], ["Se", "2e", 0.8382, 0.25, 0.0289], ["Se", "2e", 0.8977, 0.25, 0.7361]]}}, "notes_on_the_results": {"notes": ["Through its 6 Se, Bi1 shares a face with 1 Bi, edges with 4 Bi, and corners with 6 Bi (Bi–Se–Bi 117 to 148°) and 2 Cr. Through its 7 Se, Bi2 shares faces with 3 Bi, edges with 2 Bi and 1 Cr, and corners with 8 Bi and 2 Cr. Through its 6 Se, Bi3 shares edges with 4 Bi and 3 Cr, and corners with 2 Bi (Bi–Se–Bi 114°) and 2 Cr. Through its 6 Se, Cr shares edges with 4 Bi and 4 Cr, and corners with 6 Bi.", "The strongest bonds, judged by their lengths, form a three-dimensional network, which would be layers without the Bi–Se bonds of 3.17 Å or more.", "The formation energy is relative to rhombohedral Bi, antiferromagnetic bcc Cr and trigonal Se.", "The magnetic order is undecided, since the lowest states are too close to rank with confidence.", "The gap depends on the order: in r²SCAN+rVV10 and on the same k-points, another state, with a net moment of 3.0 μB per formula unit, has a gap that is 0.09 eV narrower."], "on_the_method": {"known_error": "On compounds with a large volume per atom in our tests, it missed measured formation enthalpies by 0.06 eV per atom and volumes by 1.7% on average. Its competing phases and elements may have used any of our builds. Put on one zero, their energies agreed within 0.13 meV per atom in nine of ten, but about one magnetic run in fifty ended in another state."}}, "run_times": {"relaxation_and_ground_state": ["The learned potential PET-OMat, first guess at the structure, which DFT may not use (20 atoms): 7 s on 4 vCPUs (Intel Xeon).", "r²SCAN+rVV10 single point, 19 runs: from 8 s (20 atoms, 36 k-points, light settings) to 92 s (80 atoms, 18 k-points, spin-polarised, light settings) on 16 vCPUs (AMD EPYC), summing to 7.0 min.", "r²SCAN+rVV10 relaxation, 4 runs (spin-polarised): from 23 s (20 atoms, 72 k-points, 2 steps) to 41 s (40 atoms, 36 k-points, 2 steps) on 16 vCPUs (AMD EPYC), summing to 2.2 min.", "r²SCAN+rVV10 single point with band energies, 4 runs (40 atoms, spin-polarised): from 48 s (21 k-points, bands at 15 k-points) to 2.2 min (36 k-points, bands at 62 k-points) on 16 vCPUs (AMD EPYC), summing to 5.7 min.", "r²SCAN+rVV10+SOC single point with band energies (40 atoms, 21 k-points, bands at 15 k-points): 3.5 min on 16 vCPUs (AMD EPYC).", "Together these used 5.0 vCPU-hours."]}}